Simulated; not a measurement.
{"formula": "Pb3(PO4)2", "space_group": "C2/c", "property": "lattice thermal conductivity", "of": {"temperature_K": 300}, "method": {"name": "the phonons' Boltzmann equation with three-phonon, four-phonon and isotope scattering, and wave-like tunnelling between branches, on forces from r²SCAN", "program": "The DFT code, phono3py 4.13 and FourPhonon 1.3, with our own scripts for the force constants", "known_error": "In our tests near 300 K, some in PBEsol, crystals that were too anharmonic for this method or had imaginary modes came out at 0.3 to 4 times the measured value."}, "notes": ["An element's sites are numbered in the order in which the structure lists them.", "Wavevectors q are in the reciprocal axes of the conventional cell.", "The vibrations are calculated without spin–orbit coupling, which can shift them with such heavy atoms.", "The remaining notes are on the crystal's structure and ground state.", "The gap in r²SCAN is typically 20 to 30% too narrow, by our tests.", "With spin–orbit coupling a gap in r²SCAN is usually too narrow, so it needn't be nearer the real one than the gap without."], "caution": "Some of these results are doubtful; see the notes after them.", "values": {"conductivity_W_per_m_K": null}, "structure": {"cell": {"a": 11.008, "b": 8.802, "c": 8.897, "beta": 113.11}, "sites": [["Pb", "4e", 0, 0.0869, 0.25], ["Pb", "8f", 0.1474, 0.4538, 0.9389], ["P", "8f", 0.2133, 0.2017, 0.6994], ["O", "8f", 0.134, 0.3022, 0.2374], ["O", "8f", 0.1589, 0.0817, 0.5612], ["O", "8f", 0.1579, 0.3609, 0.6429], ["O", "8f", 0.1734, 0.157, 0.8429]], "relaxed_in": "r²SCAN", "starting_structure": "a measured one from the Crystallography Open Database"}, "ground_state": {"method": "r²SCAN", "program": "dft", "energy_above_hull_meV_per_atom": 0, "magnetic_order": "none"}, "notes_on_the_results": {"notes": ["The conductivity isn't settled, since the calculation gives its phonons a mean width of 8.8% of their frequencies, which is too wide for the method, whose limit is 8%. That width may be the method's error, since the crystal has stiff bonds, with phonons up to 1099 cm⁻¹, and where such bonds swing, as in a molecular ion, this method can overstate four-phonon scattering. Without four-phonon scattering, whose calculated rates are unsure once they are so high, the mean width would be 5.8%. The fitted force constants give no imaginary phonon.", "The solution itself came to 0.71 W/(m K), as a mean over directions. That and the figures below may be far off, and count as no values. In our tests, crystals that were too anharmonic mostly came out at 0.4 to 0.9 times their measured conductivities, but CuI at 4 times. The force constants were fitted to the forces in 70 randomly displaced supercells, with Born charges found by perturbation theory with r²SCAN.", "By direction, the solution came to 0.63 W/(m K) along a, 0.73 along b and 0.75 along c.", "The heat capacity is 1.97 MJ/(m³ K). In displacements as large as classical thermal motion's, the cubic forces are 13% of the harmonic ones. The strongest bonds set that figure, which says little of a loosely held atom. Over all the modes, most of which carry little heat, the phonons' widths are on average 8.8% of their frequencies, and would be 5.8% without four-phonon scattering. Four-phonon collisions make 31% of the scattering of those that carry the heat.", "Half of the heat is carried by phonons below 37 cm⁻¹, and nine tenths below 394, in a spectrum that reaches 1099 and whose widest gap runs from 600 to 918. Half is carried by free paths of over 1.8 nm, in modes that hold 2.2% of the heat capacity. Half is carried by phonons that are faster than 1.4 km/s, and half by those that live longer than 1.8 ps. These medians follow whichever modes still carry the heat, so more scattering can raise them.", "By frequency, in steps of 100 cm⁻¹ from zero, the shares of the heat are 72, 9, 7, 3, 4 and 4%, with 1% above 600. By branch, counted from the lowest at each wavevector, the first 6 carry 23, 18, 10, 2, 4 and 2%, and the other 72 together 41%.", "These are the 8 modes with the largest shares of the heat on this mesh of 250 wavevectors, each with its number of equivalent wavevectors, its frequency, speed and lifetime, and their joint share: branch 3 at q = (1/5, 0, 0), ×2, 19 cm⁻¹, 2.9 km/s, 14 ps, 4.4%; branch 1 at q = (1/5, 1/5, 0), ×4, 18 cm⁻¹, 1.7 km/s, 15 ps, 3.5%; branch 1 at q = (1/5, 0, −1/5), ×2, 14 cm⁻¹, 1.8 km/s, 15 ps, 2.2%; branch 1 at q = (0, 0, 1/5), ×2, 13 cm⁻¹, 1.7 km/s, 16 ps, 2.0%; branch 2 at q = (0, 1/5, 0), ×2, 19 cm⁻¹, 2.2 km/s, 8.1 ps, 1.9%; branch 2 at q = (1/5, 0, 0), ×2, 10 cm⁻¹, 1.4 km/s, 26 ps, 1.8%; branch 1 at q = (1/5, 1/5, −1/5), ×4, 14 cm⁻¹, 1.4 km/s, 9.9 ps, 1.6%; branch 2 at q = (1/5, 0, −1/5), ×2, 19 cm⁻¹, 2.1 km/s, 7.4 ps, 1.5%. The modes nearest Γ also stand for the longer waves that the mesh misses, so their shares, and those of the lowest frequencies, depend on the mesh. The four-phonon rates are sampled at random, so the lifetime and share of a mode that is scattered mostly that way can be far off.", "It would be 28% higher without four-phonon scattering, the same with one isotope of each element, and the same by relaxation times. Tunnelling between modes gives 52% of it, or 0.37 W/(m K), which is left out of the shares of the heat above. Our own correction for the longest sound waves, which phono3py's mesh samples poorly, gives 6% of the conductivity. In grains of 100 nm, whose walls scatter every phonon, it is 0.68 W/(m K), or 96% as much. That includes 0.37 W/(m K) of tunnelling, which was calculated again with the walls' scattering added to the modes' widths. Of the heat in those grains, tunnelling aside, half is carried below 42 cm⁻¹ and nine tenths below 399, and the lowest three branches carry 47%. With tunnelling, the conductivity within such a grain is 0.60 W/(m K) along a, 0.71 along b and 0.73 along c. Tunnelling isn't calculated again for the mean values without four-phonon scattering and with one isotope of each element, but is held at 0.37 W/(m K).", "By the fitted force constants, the lowest optical mode at Γ is 34 cm⁻¹, moving the atoms mostly along c, with 84% of its kinetic energy on Pb (83% on Pb1) and 14% on O; and the lowest mode of the waves that double the cell, at the zone-boundary point q = (1, 0, 0), is 13 cm⁻¹, moving the atoms mostly along b, with 84% of its kinetic energy on Pb (77% on Pb2) and 10% on O. Under 40 cm⁻¹ the fit can be off by tens of cm⁻¹, and can hide a weak instability. A mode can be low because its atoms are heavy, so these shares needn't show which atom is held most loosely.", "At 300 K its phonons are strongly damped. Heat then also shifts their frequencies, which is left out, and can change the value by a third or more. The widths and the four-phonon share may be too high, and the conductivity too low, since the crystal has stiff bonds, with phonons up to 1099 cm⁻¹, and where such bonds swing, as in a molecular ion, this method can overstate four-phonon scattering.", "A separate calculation of its harmonic spectrum, by frozen waves, found no imaginary mode at its own wavevectors."]}, "run_times": {"this_property": ["Drawing of randomly displaced supercells: 3 s on 4 vCPUs (AMD EPYC).", "r²SCAN single point, 74 runs: from 9 s (78 atoms, 4 k-points) to 41 s (130 atoms, 6 k-points) on 16 vCPUs (AMD EPYC), summing to 21 min.", "r²SCAN DFPT permittivity and Born charges with their ground state (26 atoms, 30 k-points, further k-points of its own for the field's response): 26 s on 16 vCPUs (AMD EPYC).", "phono3py and FourPhonon, phonon Boltzmann transport with three-phonon scattering and randomly sampled four-phonon processes, after a fit of force constants to given forces (26 atoms, 250 three-phonon q-points): 11 min on 16 vCPUs (AMD EPYC).", "Together these used 8.7 vCPU-hours."]}}